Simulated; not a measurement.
{"formula": "Tl2CO3", "space_group": "C2/m", "property": "band gap", "method": {"name": "HSE06, without phonons or spin–orbit coupling, but for the values that name the coupling", "program": "dft", "known_error": "In our tests on 150 semiconductors to which it gave 1 to 4 eV, HSE06 missed the measured gap by 0.3 eV on average, and was up to about 1 eV too narrow in ionic ones."}, "notes": ["HSE06's band edges were sought on its k-mesh, at points where the ground state's bands lie at or near their edges, and where its own levels pointed to a narrower gap. So a place that symmetry doesn't fix is usually taken from those bands, and is only rough.", "The change that spin–orbit coupling makes to the gap is from HSE06 made self-consistent with it.", "In our tests on 16 gaps under 4 eV, HSE06 with the coupling was 0.2 eV narrower than measured on average, and it can be 1 eV narrower in an ionic crystal.", "Coordinates of k are in the reciprocal axes of the conventional cell."], "structure": {"cell": {"a": 12.233, "b": 5.34, "c": 7.462, "beta": 122.83}, "sites": [["Tl", "4i", 0.0825, 0, 0.3056], ["Tl", "4i", 0.3652, 0, 0.2401], ["C", "4i", 0.3386, 0, 0.8064], ["O", "4i", 0.3333, 0, 0.6302], ["O", "8j", 0.1582, 0.2906, 0.103]], "relaxed_in": "r²SCAN+rVV10", "starting_structure": "a calculated one from the Materials Project"}, "values": {"band_gap_eV": 3.6, "gap_type": "indirect", "valence_top_at": "near k = (0.55, 0.37, −0.54)", "conduction_bottom_at": "near k = (1, 0.22, 0)", "least_direct_gap_eV": 4.01, "least_direct_gap_at": "near k = (0.71, 0.38, −0.54)", "band_gap_with_spin_orbit_eV": 3.47, "least_direct_gap_with_spin_orbit_eV": 3.85}, "ground_state": {"method": "r²SCAN+rVV10", "program": "dft", "energy_above_hull_meV_per_atom": 0, "band_gap_eV": 3.03, "band_gap_with_spin_orbit_eV": 2.9, "magnetic_order": "none"}, "run_times": {"this_property": ["HSE06 single point with band energies, 2 runs (12 atoms): 9 s (3×3×3 k-mesh, bands at 5 k-points) and 16 s (30 k-points, bands at 8 k-points) on 16 vCPUs (AMD EPYC).", "HSE06+SOC single point with band energies (12 atoms, 3×3×3 k-mesh, bands at 5 k-points): 90 s on 16 vCPUs (AMD EPYC).", "Together these used 31 vCPU-minutes."]}}